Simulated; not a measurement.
{"formula": "HfPdSi", "space_group": "P-62m", "property": "relaxed structure and formation energy", "method": {"name": "r²SCAN", "program": "dft", "known_error": "On alloys and other crystals with few anions or none in our tests, it missed measured formation enthalpies by 0.05 eV per atom and volumes by 1.5% on average. Its competing phases and elements may have used any of our builds. Put on one zero, their energies agreed within 0.13 meV per atom in nine of ten, but about one magnetic run in fifty ended in another state."}, "notes": ["A learned potential took the relaxation's first steps, and DFT finished it. No distortion of lower symmetry was looked for, except any that an order of spins or orbitals brings, so the crystal may be unstable against one.", "The values with spin–orbit coupling rest on a further run, with no atom moved. All the others leave it out.", "The hull is built from a list of measured and predicted phases of these elements, in the same method. Most of those were relaxed by a learned potential and then loosely by DFT, which in a few left the potential's cell as it was.", "In our tests the cohesive energies of 22 transition metals missed by 0.4 eV per atom on average, and a compound carries its elements' errors in proportion.", "The states at the Fermi level are averaged over about 0.1 eV.", "A label such as Si1 counts that element's sites, in the structure's order.", "The formation energy is relative to hcp Hf, fcc Pd (ferromagnetic in r²SCAN, unlike the real metal; the moments lower that metal by about 10 meV per Pd atom) and diamond Si."], "values": {"formation_energy_eV_per_atom": -0.93, "energy_above_hull_meV_per_atom": 50, "cohesive_energy_eV_per_atom": 5.97, "band_gap_eV": 0.0, "states_at_fermi_level_per_eV_per_atom": 0.36, "unenhanced_sommerfeld_coefficient_mJ_per_K2_per_mol_of_atoms": 0.85, "density_g_per_cm3": 10.76, "volume_Å3_per_atom": 16.1, "magnetic_order": "none", "formation_energy_with_spin_orbit_eV_per_atom": -0.928, "band_gap_with_spin_orbit_eV": 0.0, "states_at_fermi_level_with_spin_orbit_per_eV_per_atom": 0.34, "dimensions_of_bonding": 3, "is_polar": false, "nearest_neighbours_Å": {"Pd–Si": 2.49, "Hf–Si": 2.73}, "neighbours": {"Hf": "5 Si (1 at 2.73 and 4 at 2.77 Å), 6 Pd (2 at 2.90 and 4 at 3.07 Å) and 4 Hf at 3.43 Å", "Pd": "4 Si (2 at 2.49 and 2 at 2.56 Å), 6 Hf (2 at 2.90 and 4 at 3.07 Å) and 2 Pd at 2.92 Å", "Si1": "6 Pd at 2.56 Å and 3 Hf at 2.73 Å", "Si2": "3 Pd at 2.49 Å and 6 Hf at 2.77 Å"}, "shortest_distances_of_other_pairs_Å": {"Si–Si": 3.8}, "lowest_mixture_of_other_formulas": [{"formula": "Hf3Pd2Si3", "space_group": "Cmcm", "share_of_atoms": 0.821, "formation_energy_eV_per_atom": -0.914, "structure_is_by_analogy": true}, {"formula": "HfPd5Si", "space_group": "P4/mmm", "share_of_atoms": 0.179, "formation_energy_eV_per_atom": -0.819, "structure_is_from": "Alexandria"}], "energy_above_that_mixture_meV_per_atom": -32}, "measured": ["Measured on HfSiPd (Pnma): volume 16.05 Å³/atom (diffraction)."], "structure": {"cell": {"a": 6.587, "c": 3.856}, "sites": [["Hf", "3f", 0.415, 0, 0], ["Pd", "3g", 0.7444, 0, 0.5], ["Si", "1a", 0, 0, 0], ["Si", "2d", "1/3", "2/3", 0.5]], "relaxed_in": "r²SCAN", "before_relaxation": {"source": "a calculated one from the Open Quantum Materials Database", "space_group": "P-62m", "cell": {"a": 6.612, "c": 3.864}, "sites": [["Hf", "3f", 0.4157, 0, 0], ["Pd", "3g", 0.7446, 0, 0.5], ["Si", "1a", 0, 0, 0], ["Si", "2d", "1/3", "2/3", 0.5]]}}, "notes_on_the_results": {"notes": ["The crystal lies 50 meV per atom above another structure of this formula, a measured one (COD 1522279) in space group Pnma. That structure has a formation energy of −0.979 eV per atom and 16.0 Å³ per atom, and is listed with 12 atoms in its primitive cell. On its own mesh of k-points, that structure's gap is zero in r²SCAN.", "No lower state came from starting with parallel spins."]}, "run_times": {"relaxation_and_ground_state": ["The learned potential PET-MAD, first guess at the structure, which DFT may not use (9 atoms): 9 s on 4 vCPUs (Intel Xeon).", "r²SCAN single point, 5 runs (9 atoms): from 12 s (243 k-points, light settings) to 27 s (832 k-points) on 4 vCPUs (Intel Xeon), summing to 1.7 min.", "r²SCAN relaxation (9 atoms, 360 k-points, 5 steps): 33 s on 4 vCPUs (Intel Xeon).", "r²SCAN single point with band energies (9 atoms, 360 k-points, bands at 144 k-points): 37 s on 4 vCPUs (Intel Xeon).", "r²SCAN single point with density of states (9 atoms, 200 k-points, 1,600-point k-mesh for the density of states): 26 s on 4 vCPUs (Intel Xeon).", "r²SCAN+SOC single point with density of states (9 atoms, 200 k-points, 1,600-point k-mesh for the density of states): 29 s on 16 vCPUs (Intel Xeon).", "Together these used 21 vCPU-minutes."]}}